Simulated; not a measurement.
{"formula": "Ba2UOsO8", "space_group": "P-1", "property": "band gap", "method": {"name": "HSE06, without phonons or spin–orbit coupling, but for the values that name the coupling", "program": "dft", "known_error": "In our three tests on gaps that end in an empty f level, HSE06 without spin–orbit coupling lay 0 to 1.1 eV above the measured optical gap."}, "notes": ["In our tests on eight semiconductors of Ru or Ir, HSE06's gaps were 0.3 eV wider than measured on average, and r²SCAN's were the nearer in six.", "The change that spin–orbit coupling makes to the gap is from HSE06 made self-consistent with it.", "Coordinates of k are in the reciprocal axes of the conventional cell."], "values": {"band_gap_eV": 1.81, "gap_type": "direct", "valence_top_at": "zone-boundary point k = (0.5, 0.5, 0)", "conduction_bottom_at": "zone-boundary point k = (0.5, 0.5, 0)", "least_direct_gap_eV": 1.81, "band_gap_with_spin_orbit_eV": 1.82, "least_direct_gap_with_spin_orbit_eV": 1.82}, "structure": {"cell": {"a": 6.041, "b": 6.304, "c": 6.485, "alpha": 76.56, "beta": 66.71, "gamma": 77.4}, "sites": [["Ba", "2i", 0.3852, 0.3181, 0.3261], ["U", "1a", 0, 0, 0], ["Os", "1c", 0, 0.5, 0], ["O", "2i", 0.1899, 0.2092, 0.0775], ["O", "2i", 0.2088, 0.6658, 0.0682], ["O", "2i", 0.2041, 0.5197, 0.7114], ["O", "2i", 0.2379, 0.0178, 0.6977]], "relaxed_in": "r²SCAN", "starting_structure": "a calculated one from the Alexandria database"}, "ground_state": {"method": "r²SCAN", "program": "dft", "energy_above_hull_meV_per_atom": 67, "band_gap_eV": 0.65, "band_gap_with_spin_orbit_eV": 0.63, "magnetic_order": "none"}, "notes_on_the_results": {"notes": ["The coupling changes the ground state's gap by at most a third, and on average narrows its direct gaps by under a third of the least one, so the bands are taken not to be inverted by it."]}, "run_times": {"this_property": ["HSE06 single point with band energies, 3 runs (12 atoms): from 1.9 min (3×3×3 k-mesh, bands at 7 k-points) to 4.3 min (80 k-points, bands at 4 k-points) on 16 vCPUs (Intel Xeon), summing to 8.2 min.", "HSE06+SOC single point with band energies (12 atoms, 48 k-points, bands at 2 k-points): 23 min on 16 vCPUs (Intel Xeon).", "Together these used 8.3 vCPU-hours."]}}